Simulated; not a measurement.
{"formula": "La2PtSi2", "space_group": "C2/m", "property": "relaxed structure and formation energy", "method": {"name": "r²SCAN", "program": "dft", "known_error": "On alloys and other crystals with few anions or none in our tests, it missed measured formation enthalpies by 0.05 eV per atom and volumes by 1.5% on average. Its competing phases and elements may have used any of our builds. Put on one zero, their energies agreed within 0.13 meV per atom in nine of ten, but about one magnetic run in fifty ended in another state."}, "notes": ["A learned potential took the relaxation's first steps, and DFT finished it. No distortion of lower symmetry was looked for, except any that an order of spins or orbitals brings, so the crystal may be unstable against one.", "The values with spin–orbit coupling rest on a further run, with no atom moved and the spins started along c. All the others leave it out.", "The hull is built from a list of measured and predicted phases of these elements, in the same method. Most of those were relaxed by a learned potential and then loosely by DFT, which in a few left the potential's cell as it was.", "In our tests the cohesive energies of 22 transition metals missed by 0.4 eV per atom on average, and a compound carries its elements' errors in proportion.", "The states at the Fermi level are averaged over about 0.1 eV.", "A label such as La1 counts that element's sites, in the structure's order.", "The formation energy is relative to double hcp La, fcc Pt and diamond Si."], "caution": "Some of these results are doubtful; see the notes after them.", "structure": {"cell": {"a": 11.386, "b": 4.357, "c": 10.579, "beta": 117.52}, "sites": [["La", "4i", 0.0041, 0, 0.337], ["La", "4i", 0.1923, 0, 0.1053], ["Pt", "4i", 0.2824, 0, 0.6634], ["Si", "4i", 0.3164, 0, 0.4403], ["Si", "4i", 0.4973, 0, 0.1153]], "relaxed_in": "r²SCAN", "before_relaxation": {"source": "a calculated one from the Alexandria database", "space_group": "C2/m", "cell": {"a": 11.242, "b": 4.379, "c": 10.629, "beta": 117.78}, "sites": [["La", "4i", 0.0046, 0, 0.3345], ["La", "4i", 0.1935, 0, 0.1074], ["Pt", "4i", 0.2803, 0, 0.6631], ["Si", "4i", 0.3242, 0, 0.442], ["Si", "4i", 0.4951, 0, 0.1137]]}}, "values": {"formation_energy_eV_per_atom": -1.01, "energy_above_hull_meV_per_atom": 70, "cohesive_energy_eV_per_atom": 5.59, "band_gap_eV": 0.0, "states_at_fermi_level_per_eV_per_atom": 0.59, "unenhanced_sommerfeld_coefficient_mJ_per_K2_per_mol_of_atoms": 1.39, "density_g_per_cm3": 7.55, "volume_Å3_per_atom": 23.27, "magnetic_order": "ferromagnetic", "kind_of_order_is_decided_in_this_method": false, "net_moment_μB_per_formula_unit": 0.27, "formation_energy_with_spin_orbit_eV_per_atom": -1.009, "band_gap_with_spin_orbit_eV": 0.0, "states_at_fermi_level_with_spin_orbit_per_eV_per_atom": 0.61, "dimensions_of_bonding": 3, "is_polar": false, "nearest_neighbours_Å": {"Pt–Si": 2.46, "Si–Si": 2.47, "La–Si": 3.15}, "neighbours": {"La1": "7 Si at 3.17 to 3.56 Å, 4 Pt (1 at 3.26, 2 at 3.27 and 1 at 3.44 Å) and 4 La (1 at 3.49, 2 at 3.91 and 1 at 3.93 Å)", "La2": "6 Si (3 at 3.15, 2 at 3.19 and 1 at 3.43 Å), 2 Pt at 3.19 Å and 6 La at 3.76 to 3.93 Å", "Pt": "4 Si (2 at 2.46, 1 at 2.52 and 1 at 2.56 Å) and 6 La at 3.19 to 3.44 Å", "Si1": "3 Pt (2 at 2.46 and 1 at 2.56 Å), 6 La at 3.15 to 3.56 Å and 2 Si at 3.22 Å", "Si2": "1 Si at 2.47 Å, 1 Pt at 2.52 Å (Si–Si–Pt 117°) and 7 La at 3.15 to 3.43 Å"}, "shortest_distances_of_other_pairs_Å": {"Pt–Pt": 3.86}, "lowest_mixture_of_other_formulas": [{"formula": "La2PtSi3", "space_group": "P6/mmm", "share_of_atoms": 0.667, "formation_energy_eV_per_atom": -1.102, "structure_is_from": "our own calculations"}, {"formula": "LaPt", "space_group": "Cmcm", "share_of_atoms": 0.178, "formation_energy_eV_per_atom": -1.273, "structure_is_from": "the Materials Project"}, {"formula": "La4Si3", "space_group": "I-43d", "share_of_atoms": 0.156, "formation_energy_eV_per_atom": -0.762, "structure_is_by_analogy": true}], "energy_above_that_mixture_meV_per_atom": 70}, "notes_on_the_results": {"notes": ["Another structure of this formula, one from Alexandria in space group C2/m too but with its atoms arranged differently, lies 54 meV per atom below the crystal. That structure has a formation energy of −1.063 eV per atom and 23.7 Å³ per atom, and is listed with 10 atoms in its primitive cell. On its own mesh of k-points, that structure's gap is zero in r²SCAN.", "The magnetic order is undecided, since the lowest states are too close to rank with confidence. DFT often gives a metal weak moments that the real one lacks, so this one's may not be real."]}, "run_times": {"relaxation_and_ground_state": ["The learned potential PET-MAD, first guess at the structure, which DFT may not use (10 atoms): 13 s on 4 vCPUs (AMD EPYC).", "r²SCAN single point, 2 runs (10 atoms): 11 s (144 k-points, light settings) and 18 s (48 k-points, spin-polarised) on 4 vCPUs (AMD EPYC).", "r²SCAN single point, 11 runs: from 9 s (10 atoms, 144 k-points, spin-polarised, light settings) to 51 s (20 atoms, 96 k-points, spin-polarised, light settings) on 16 vCPUs (AMD EPYC), summing to 4.0 min.", "r²SCAN relaxation, 3 runs (10 atoms): from 17 s (200 k-points, 6 steps) to 56 s (480 k-points, spin-polarised, 5 steps) on 16 vCPUs (AMD EPYC), summing to 1.8 min.", "r²SCAN single point with band energies (10 atoms, 480 k-points, bands at 278 k-points, spin-polarised): 41 s on 16 vCPUs (AMD EPYC).", "r²SCAN single point with density of states (10 atoms, 100 k-points, 800-point k-mesh for the density of states, spin-polarised): 29 s on 16 vCPUs (AMD EPYC).", "r²SCAN+SOC single point with density of states (10 atoms, 100 k-points, 800-point k-mesh for the density of states): 75 s on 16 vCPUs (AMD EPYC).", "Together these used 2.2 vCPU-hours."]}}